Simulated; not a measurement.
{"formula": "Hf3Pd2Al4", "space_group": "C2/m", "property": "electric field gradients and quadrupole couplings", "method": {"name": "r²SCAN", "program": "our DFT code", "known_error": "In our tests on 74 crystals, 83 quadrupole couplings of various elements lay typically 10% from the measured ones, and within 25% four times in five, though small ones can be far off."}, "notes": ["The gradients are for atoms at rest. Vzz is the tensor's principal value of largest size. A coupling is the size of eQVzz/h, for the isotope's tabulated quadrupole moment Q (Stone, IAEA, INDC(NDS)-0833, 2021). A site's number counts its element's sites in the structure's order.", "Spin–orbit coupling is left out, which can move the gradients at and beside Hf. In our tests it moved some heavy elements' by next to nothing, and Bi's in Bi₂Se₃ by over half.", "The gradient at Pd is what is left of large parts that cancel. In our repeats of gradients over 0.3 × 10²¹ V/m² that passed our other checks, our DFT code's and VASP's sizes differed by over a quarter at 3 of 36 sites of Pd and 12 of 55 of Pt."], "caution": "Some of these results are doubtful; see the notes after them.", "structure": {"cell": {"a": 9.731, "b": 4.418, "c": 8.343, "beta": 119.69}, "sites": [["Hf", "2a", 0, 0, 0], ["Hf", "4i", 0.3449, 0, 0.3211], ["Pd", "4i", 0.3863, 0, 0.7222], ["Al", "4i", 0.0861, 0, 0.4132], ["Al", "4i", 0.2881, 0, 0.9491]], "relaxed_in": "r²SCAN", "starting_structure": "a calculated one from the Alexandria database"}, "values": {"sites": {"Hf1": {"Vzz_1e21_V_per_m2": -26.6, "asymmetry": 0.54, "isotope": "177Hf", "quadrupole_coupling_size_MHz": 2166, "highest_NQR_line_MHz": 450}, "Hf2": {"Vzz_1e21_V_per_m2": -27.2, "asymmetry": 0.34, "isotope": "177Hf", "quadrupole_coupling_size_MHz": 2216, "highest_NQR_line_MHz": 469}, "Pd": {"Vzz_1e21_V_per_m2": 3.05, "asymmetry": 0.56, "isotope": "105Pd", "quadrupole_coupling_size_MHz": 48.7, "highest_NQR_line_MHz": 13.9}, "Al1": {"Vzz_1e21_V_per_m2": 2.65, "asymmetry": 0.75, "Vzz_axis": "towards a neighbouring Pd", "isotope": "27Al", "quadrupole_coupling_size_MHz": 9.38, "highest_NQR_line_MHz": 2.59}, "Al2": {"Vzz_1e21_V_per_m2": 2.33, "asymmetry": 0.7, "Vzz_axis": "at 88° to its shortest bond (to Pd)", "isotope": "27Al", "quadrupole_coupling_size_MHz": 8.27, "highest_NQR_line_MHz": 2.3}}}, "ground_state": {"method": "r²SCAN", "program": "our DFT code", "energy_above_hull_meV_per_atom": 81, "magnetic_order": "none"}, "notes_on_the_results": {"notes": ["By Löwdin's projections, Al1's p orbital along the axis of Vzz holds 0.72 electrons, and the two across it 0.85 each on average; Al2's p orbital along the axis of Vzz holds 0.78 electrons, and the two across it 0.83 each on average. These counts move charge from anions to cations, so they compare only between sites with like neighbours, and to about 0.03 electron. In our tests an imbalance of under 0.2 electron followed the gradient poorly.", "At Hf1, Hf2 and Pd, a coarser mesh of k-points may change the gradient by up to a quarter, or by 0.04 × 10²¹ V/m² where it is small."]}, "run_times": {"this_property": ["Our DFT code, r²SCAN single point with electric field gradients, 2 runs (9 atoms): 28 s (1,344 k-points) and 50 s (2,700 k-points) on 16 vCPUs (Intel Xeon).", "Our DFT code, r²SCAN single point (9 atoms, 576 k-points): 19 s on 16 vCPUs (Intel Xeon).", "Together these used 26 vCPU-minutes."]}}